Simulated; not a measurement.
{"what": "The passage of one Ti atom through monolayer h-BN with no defect, at 6% biaxial tension.", "series": ["Metals through monolayer h-BN with no defect, at 6% biaxial tension (the metal changes)", "Ti through monolayer h-BN with no defect, under biaxial tension (the strain changes)"], "method": "Plane-wave PAW DFT in our DFT code, with a smooth cutoff about 510 eV, Gaussian smearing of 0.01 eV, a dipole correction and a search for lower electronic states at each minimum and top. Structures, and every value that names no other method, are from r²SCAN+rVV10 on Γ alone, at its own lattice constant. The values of HSE06+rVV10, rev-vdW-DF2, RPBE are single points at those structures, and not their own minima or saddles. HSE06's rVV10 has our DFT code's own fitted damping. RPBE has no dispersion. The periodic cell is neutral, with one guest, and the sheet free-standing, with no substrate, metal film or field. Energies are static, with no zero-point or thermal terms, and with collinear spin and no spin–orbit coupling.", "search": "The learned potential PET-MAD-S 1.6 proposed the structures: it dropped the atom on up to ten spots of each face (or of one, where they're alike) and put it at 16 random places in the sheet, all within 2.3 Å of the cell's middle, and relaxed 4 ways through, of which 2 had their minima relaxed in DFT. The minima and tops given here were then relaxed in r²SCAN+rVV10, with every atom free and the cell fixed, the tops by a climbing elastic band. The atom was also dropped on any of the usual sites that those lacked in r²SCAN+rVV10 itself. The path is the lowest over all those hops, which may be joined through copies by symmetry. Hops that looked far lower than the highest weren't climbed. No path was tried on which the atom stays behind in place of one of the sheet's, so a lower route may exist.", "lab_check": "The barriers are unchecked, as we found no measured one for a metal's passage through a known opening. Against related measurements, mostly on supported sheets or bulk crystals, r²SCAN+rVV10 missed two of our marks. Taking a top under the free atom's energy plus 0.3 eV as passable, it gave 4 of 5 reported outcomes (3 of them inferred with DFT's help), but not the only one that was blocked, Au at bilayer silica. For K on graphene it gave a binding 46% (0.46 eV) stronger, and a height just over 7% lower, than those on graphite, against marks of 25% and 7%. It met our marks on 6 bond lengths in graphene's holes (1.2% off on average; 4 are EXAFS fits of N-doped carbon powders) and on adatoms' sites and magnetism (5 of 6 right, but not Co's site).", "known_errors": "The search can miss a lower path or minimum. A second one, with other random starts and twice the effort, moved 5 of 58 random cases' barriers by over 0.1 eV: one down by 0.4 eV (53%), and four up by 8 to 14%. Another learned potential led DFT to a barrier over 0.1 eV lower in 2 of 27 (by 4 to 5%), and to such a deeper minimum in 1 of 28 (by 7% of its binding). Cells about twice as large moved 10 barriers by 0.05 eV on average (1.5% of their mean, but 45% of the smallest), and their binding energies by up to 7%, though the cases that depend most on the k-mesh weren't among them. In 4 cases VASP, on the same structures, differed by up to 0.02 eV in the barrier (at most 8%) and up to 0.13 eV in the binding energy (29% of that one).", "definitions": "A minimum counts if the guest has pulled none of the sheet's atoms from its place, or else only where no other was found. A landing is the lowest such one that an atom dropped from that side relaxed into, which can lie within the sheet, or at which the proposed paths stopped at over 0.5 Å from the middle on that side, if the way from there has the same top. A barrier is the path's top over that landing, so it leaves out the energy to get away again afterwards. The binding energy is the free atom's and the empty sheet's, less that of the deepest minimum that counts, which needn't lie on the path. A height is over the sheet's middle plane, as that lies about the atom. The solid metal is hcp Ti.", "empty_sheet": {"cell": "B36N36", "unstrained_lattice_constant_A": 2.499, "faces_are_alike": true, "widest_straight_channel_radius_to_the_nuclei_A": 1.53, "buckling_A": 0.0, "cell_moment_muB": {"r²SCAN+rVV10": 0.0, "HSE06+rVV10": 0.0, "rev-vdW-DF2": 0.0, "RPBE": 0.0}, "highest_filled_and_lowest_empty_level_from_the_upper_vacuum_eV": {"r²SCAN+rVV10": [-6.24, -1.36], "HSE06+rVV10": [-6.78, -1.17]}}, "free_atom_moment_muB": {"r²SCAN+rVV10": 4.0, "HSE06+rVV10": 2.0, "rev-vdW-DF2": 3.47, "RPBE": 3.67}, "outcome": "In r²SCAN+rVV10 the cell's moment is 4 μB at the upper landing and 0 at the top, so the barrier assumes that the spin changes freely on the way.", "energies": {"barrier_from_above_eV": {"r²SCAN+rVV10": 3.03, "HSE06+rVV10": 3.08, "rev-vdW-DF2": 2.94, "RPBE": 3.15}, "binding_energy_eV": {"r²SCAN+rVV10": 1.17, "HSE06+rVV10": 1.01, "rev-vdW-DF2": 1.24, "RPBE": 0.71}, "top_over_the_free_atom_eV": {"r²SCAN+rVV10": 1.86, "HSE06+rVV10": 2.06, "rev-vdW-DF2": 1.7, "RPBE": 2.44}, "deepest_minimum_over_the_solid_metal_eV": {"r²SCAN+rVV10": 3.7}, "top_over_the_solid_metal_eV": {"r²SCAN+rVV10": 6.74}}, "agreement": {"barrier_from_above": "The 4 functionals span 0.21 eV (7% of r²SCAN+rVV10's value), and agree on the sign.", "binding_energy": "The 4 functionals span 0.53 eV (45% of r²SCAN+rVV10's value), and agree on the sign.", "top_over_the_free_atom": "The 4 functionals span 0.74 eV (40% of r²SCAN+rVV10's value), and agree on the sign."}, "rates": {"about": "log₁₀ of the passages a second of an atom at the upper landing, by Arrhenius's law with an assumed, and not calculated, attempt frequency of 10¹³ per second. It leaves out getting away on the far side, and the atom's leaving by easier ways.", "at_100_C": {"r²SCAN+rVV10": -27.9, "HSE06+rVV10": -28.6, "rev-vdW-DF2": -26.7, "RPBE": -29.5, "spread_in_decades": 2.8}, "at_400_C": {"r²SCAN+rVV10": -9.7, "HSE06+rVV10": -10.1, "rev-vdW-DF2": -9.0, "RPBE": -10.6, "spread_in_decades": 1.6}}, "landing_from_above": {"height_A": 1.92, "nearest_neighbours_A": {"N": [2.46, 2.46, 2.46], "B": [2.47, 2.47, 2.47]}, "guest_hirshfeld_moment_muB": 3.1, "guest_bader_charge_e": 0.48, "largest_move_of_a_sheet_atom_A": 0.03, "cell_moment_muB": {"r²SCAN+rVV10": 4.0, "HSE06+rVV10": 4.0, "rev-vdW-DF2": 4.0, "RPBE": 4.0}, "highest_filled_and_lowest_empty_level_from_the_upper_vacuum_eV": {"r²SCAN+rVV10": [-3.41, -2.09], "HSE06+rVV10": [-3.56, -1.89]}}, "top_of_the_path": {"height_A": -0.27, "nearest_neighbours_A": {"N": [1.95, 1.95, 2.42], "B": [2.08, 2.25, 2.46]}, "guest_hirshfeld_moment_muB": 0.8, "guest_bader_charge_e": 1.51, "sheet_bonds_opened": ["B–N from 1.53 to 3.30 Å", "B–N from 1.53 to 3.03 Å"], "largest_move_of_a_sheet_atom_A": 1.78, "cell_moment_muB": {"r²SCAN+rVV10": 0.0, "HSE06+rVV10": 0.0, "rev-vdW-DF2": 0.0, "RPBE": 0.0}, "highest_filled_and_lowest_empty_level_from_the_upper_vacuum_eV": {"r²SCAN+rVV10": [-4.27, -3.21], "HSE06+rVV10": [-5.01, -2.78]}, "energy_of_bending_the_sheet_alone_eV": 10.11}, "path": {"about": "From above to below, in r²SCAN+rVV10. Energies count from the landing from above, and the images' include the smearing's entropy.", "steps": [{"minimum_eV": 0.0, "height_A": 1.92, "nearest_neighbours_A": {"N": [2.46, 2.46, 2.46], "B": [2.47, 2.47, 2.47]}}, {"hop": "climbed", "top_eV": 3.03, "images_height_A": [1.92, 1.56, 1.19, 0.64, -0.27, -0.87, -1.29, -1.52, -1.92], "images_eV": [0.0, 1.49, 2.1, 2.58, 3.03, 2.56, 2.59, 1.5, 0.0], "images_cell_moment_muB": [4.0, 2.0, 2.0, 2.0, 0.0, 2.0, 2.0, 2.0, 4.0]}, {"minimum_eV": 0.0, "height_A": -1.92, "nearest_neighbours_A": {"N": [2.46, 2.46, 2.46], "B": [2.47, 2.47, 2.47]}}], "higher_paths_tops_eV": [3.06]}, "structures": {"about": "Cartesian positions in Å, from r²SCAN+rVV10, of the guest and of 24 of the sheet's atoms about its way.", "cell": [[15.896, 0.0, 0.0], [-7.948, 13.767, 0.0], [0.0, 0.0, 14.0]], "empty": ["B 0.00 1.53 0.00", "N 1.32 0.76 0.00", "B -1.32 3.82 0.00", "N 0.00 3.06 0.00", "B 2.65 -3.06 0.00", "B 1.32 -0.76 0.00", "N 2.65 -1.53 0.00", "B 2.65 1.53 0.00", "N 3.97 0.76 0.00", "B 1.32 3.82 0.00", "N 2.65 3.06 0.00", "B 3.97 -0.76 0.00", "N -3.97 0.76 0.00", "B -2.65 -3.06 0.00", "N -1.32 -3.82 0.00", "B -3.97 -0.76 0.00", "N -2.65 -1.53 0.00", "B -2.65 1.53 0.00", "N -1.32 0.76 0.00", "N -2.65 3.06 0.00", "B 0.00 -3.06 0.00", "N 1.32 -3.82 0.00", "B -1.32 -0.76 0.00", "N 0.00 -1.53 0.00"], "landing_from_above": ["Ti 0.00 0.00 1.93", "B 0.00 1.56 0.01", "N 1.33 0.77 0.00", "B -1.33 3.84 0.00", "N 0.00 3.08 -0.01", "B 2.66 -3.07 0.00", "B 1.35 -0.78 0.01", "N 2.67 -1.54 -0.01", "B 2.67 1.54 0.01", "N 3.98 0.77 0.00", "B 1.33 3.84 0.00", "N 2.65 3.06 0.00", "B 3.98 -0.77 0.00", "N -3.98 0.77 0.00", "B -2.66 -3.07 0.00", "N -1.33 -3.83 0.00", "B -3.98 -0.77 0.00", "N -2.67 -1.54 -0.01", "B -2.67 1.54 0.01", "N -1.33 0.77 0.00", "N -2.65 3.06 0.00", "B 0.00 -3.08 0.01", "N 1.33 -3.83 0.00", "B -1.35 -0.78 0.01", "N 0.00 -1.53 0.00"], "top_of_the_path": ["Ti 0.34 0.70 0.01", "B 0.55 2.42 1.44", "N 1.61 1.50 1.24", "B -1.32 3.87 0.13", "N 0.10 3.28 0.34", "B 2.66 -3.18 -0.07", "B 1.35 -1.09 -0.31", "N 2.67 -1.68 -0.12", "B 2.78 1.76 0.39", "N 3.97 0.79 0.11", "B 1.44 3.99 0.04", "N 2.76 3.23 0.02", "B 3.95 -0.78 0.00", "N -4.07 0.71 -0.06", "B -2.71 -3.15 -0.08", "N -1.36 -3.90 -0.08", "B -4.07 -0.83 -0.08", "N -2.77 -1.66 -0.11", "B -2.74 1.44 -0.08", "N -1.59 0.55 -0.24", "N -2.63 3.02 0.03", "B -0.04 -3.18 -0.10", "N 1.31 -3.91 -0.07", "B -1.52 -0.90 -0.20", "N -0.06 -1.68 -0.18"]}, "run_times": ["relaxation with r²SCAN+rVV10 in our DFT code (2 atoms): 4 s on 8 vCPUs (AMD EPYC).", "starting structures, relaxed by the learned potential PET-MAD-S 1.6 (72 atoms): 60 s on 4 vCPUs (AMD EPYC).", "r²SCAN+rVV10 relaxations in our DFT code, with searches for lower electronic states, 9 runs (72 to 73 atoms): 38 to 630 s each on 16 vCPUs (AMD EPYC, AMD EPYC 9755, Intel Xeon).", "a search for resting places and paths, by the learned potential PET-MAD-S 1.6 (73 atoms): 944 s on 8 vCPUs (AMD EPYC).", "r²SCAN+rVV10 climbing elastic band in our DFT code, with a search for lower electronic states at its top, 2 runs (73 atoms): 1,745 to 14,635 s each on 16 vCPUs (AMD EPYC, Intel Xeon).", "single points in our DFT code, with searches for lower electronic states, by r²SCAN+rVV10, rev-vdW-DF2, RPBE, 4 runs (1 to 73 atoms): 72 to 505 s each on 16 vCPUs (AMD EPYC, AMD EPYC 9755).", "HSE06+rVV10 single point in our DFT code, started from r²SCAN+rVV10's, with searches for lower electronic states, 3 runs (1 to 73 atoms): 19 to 27 s each on one H100.", "single points in our DFT code, with searches for lower electronic states, by r²SCAN+rVV10 (72 atoms): 120 s on 16 vCPUs (AMD EPYC 9755).", "r²SCAN+rVV10 single points of the free atom in our DFT code, from 2 starts of its spin, with searches for lower electronic states (1 atoms): 123 s on 8 vCPUs (AMD EPYC).", "rev-vdW-DF2 single points of the free atom in our DFT code, from 2 starts of its spin, with searches for lower electronic states (1 atoms): 105 s on 8 vCPUs (Intel Xeon).", "RPBE single points of the free atom in our DFT code, from 2 starts of its spin, with searches for lower electronic states (1 atoms): 50 s on 8 vCPUs (AMD EPYC).", "HSE06+rVV10 single points of the free atom in our DFT code, from 2 starts of its spin, with searches for lower electronic states (1 atoms): 210 s on 8 vCPUs (AMD EPYC).", "HSE06+rVV10 single point in our DFT code, started from r²SCAN+rVV10's, with searches for lower electronic states (72 atoms): 25 s on one H200.", "r²SCAN+rVV10 relaxation of the solid metal in our DFT code (2 atoms): 12 s on 8 vCPUs (AMD EPYC)."]}